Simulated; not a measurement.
{"formula": "GeSb4S7", "space_group": "P2_1/m", "property": "point defect", "of": {"defect": "Sb on Ge's site"}, "method": {"name": "HSE06 supercell at one k-point, with the atoms held where r²SCAN+rVV10 left them after a search in PBEsol, and corrected for its size", "program": "VASP 6.6.1, with our DFT code for the band gap and the permittivities, and pydefect 0.10.1 for the correction", "known_error": "This sort of defect wasn't checked systematically, but donors' levels deeper than 0.1 eV were 0.3 eV from measured ones on average, and anion vacancies' 0.5 eV."}, "notes": ["Charges from +1 to −1 were calculated, in a supercell of 72 atoms whose images lie 11.3 Å apart. There, at one mean-value k-point, away from Γ, VASP relaxed eleven defect structures with PBEsol, and then, with r²SCAN+rVV10, the best at each charge that the defect held. A relaxation stops, often at its first step in the second functional, once it is predicted to gain under 4 meV more in the first or 8 meV in the second, and that gain is counted. One that runs out of steps may have up to 50 meV left. The size correction (after Kumagai and Oba) uses a static permittivity of 11 to 90 by axis.", "Only the nearest neighbours are listed, so longer bonds may be left out.", "The remaining notes are on the crystal's structure and ground state.", "The gap in r²SCAN+rVV10 is typically 20 to 30% too narrow, by our tests."], "caution": "Some of these results are doubtful; see the notes after them.", "structure": {"cell": {"a": 11.343, "b": 3.814, "c": 13.97, "beta": 104.97}, "sites": [["Ge", "2e", 0.1377, 0.25, 0.2924], ["Sb", "2e", 0.4245, 0.25, 0.8759], ["Sb", "2e", 0.555, 0.25, 0.613], ["Sb", "2e", 0.8378, 0.25, 0.0272], ["Sb", "2e", 0.8479, 0.25, 0.4515], ["S", "2e", 0.0099, 0.25, 0.6088], ["S", "2e", 0.026, 0.25, 0.8923], ["S", "2e", 0.261, 0.25, 0.4617], ["S", "2e", 0.3926, 0.25, 0.0434], ["S", "2e", 0.5409, 0.25, 0.3172], ["S", "2e", 0.7386, 0.25, 0.7524], ["S", "2e", 0.7467, 0.25, 0.1744]], "relaxed_in": "r²SCAN+rVV10", "starting_structure": "a guess, made by putting other elements into another crystal's structure, and relaxing or resizing it with learned potentials"}, "values": {"host_band_gap_eV": 1.63, "stable_charges": [1, -1], "further_charges_may_be_stable": true, "transition_levels": [{"charges": "+1/-1", "above_valence_band_eV": 1.55, "below_conduction_band_eV": 0.08}]}, "ground_state": {"method": "r²SCAN+rVV10", "program": "our DFT code", "energy_above_hull_meV_per_atom": 25, "magnetic_order": "none"}, "notes_on_the_results": {"notes": ["VASP then ran HSE06 on three of the defect's structures and on the perfect cell, with the atoms held. Those are the states that were stable in r²SCAN or might become so, and the hybrid hasn't tested any other charge. The valence-band top is the perfect cell's highest level, moved by r²SCAN's step from its k-point to the true top, and the gap of 1.6 eV is HSE06's by our DFT code. These values leave out spin–orbit coupling, which narrows the ground state's gap by 0.03 eV.", "As the Fermi level rises through the gap, the defect's charge goes from +1 to −1. (+1/−1) lies 1.55 eV above the valence-band top and 0.08 eV below the conduction-band bottom. It takes more than one electron at once, but there the charge 0 lies 0.07 eV higher by a hydrogen-like estimate, so near that a negative U isn't shown.", "Counting from the valence-band top, the study from r²SCAN+rVV10's energies, in the same gap, has (+1/−1) at 1.46 eV.", "At a charge of +1, it has 4 S at 2.50 to 3.02 Å, where Ge had 4 S at 2.42 to 3.09 Å. At a charge of −1, it has 6 S at 2.66 to 3.24 Å, where Ge had 4 S at 2.42 to 3.09 Å, and lies 0.6 Å off the site.", "The level (+1/−1) lies so near the conduction-band bottom that the charge −1 may not be stable.", "The remaining notes are on the crystal's structure and ground state.", "Learned potentials relaxed some other structures of this formula and put them higher, and DFT didn't calculate them, so one may still be lower."]}, "run_times": {"this_property": ["Our DFT code, r²SCAN single point (24 atoms, 18 k-points): 16 s on 4 vCPUs (AMD EPYC).", "Our DFT code, r²SCAN single point (24 atoms, 72 k-points): 10 s on 16 vCPUs (AMD EPYC).", "Our DFT code, r²SCAN single point with band energies, 3 runs (24 atoms): from 12 s (42 k-points, bands at 4 k-points) to 15 s (18 k-points, bands at 26 k-points) on 16 vCPUs (AMD EPYC), summing to 42 s.", "Our DFT code, HSE06 single point with band energies (24 atoms, 30 k-points, bands at 4 k-points): 5.1 min on 32 vCPUs (AMD EPYC).", "Our DFT code, r²SCAN DFPT Γ-point phonons, permittivity and Born charges with their ground state (24 atoms, 42 k-points, further k-points of its own for the field's response): 3.6 min on 16 vCPUs (AMD EPYC).", "Our DFT code, r²SCAN DFPT Γ-point phonons with their ground state (24 atoms, 160 k-points): 11 min on 16 vCPUs (AMD EPYC).", "pydefect, finite-size charge corrections, 12 runs: 2 to 4 s each on 4 vCPUs (Intel Xeon), summing to 33 s.", "Its runs, timed or not, include those on the perfect crystal, and the semilocal search for the defect's structures."]}}